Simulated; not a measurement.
{"formula": "Li2TcF6", "space_group": "P4_2/mnm", "property": "magnetic ground state among collinear orders", "method": {"name": "r²SCAN", "program": "dft", "known_error": "On insulators without a U in our tests, it told rightly whether a magnet has a net moment or is an antiferromagnet in 124 of 135, missed measured ordered moments by 0.4 μB on average, and gave an order to 9 of 22 that really have none. Its competing phases and elements may have used any of our builds. Put on one zero, their energies agreed within 0.13 meV per atom in nine of ten, but about one magnetic run in fifty ended in another state."}, "notes": ["The moments are spins alone, and a site's is that within a sphere whose radius is about 0.4 of its atom's shortest bond. That holds only a third to three quarters of a 4d or 5d ion's spin.", "A label such as F1 counts that element's sites, in the structure's order."], "caution": "Some of these results are doubtful; see the notes after them.", "values": {"magnetic_order": "antiferromagnetic", "kind_of_order_is_decided_in_this_method": false, "net_moment_μB_per_formula_unit": 0.0, "site_moments_μB": {"Tc": [1.74, -1.74], "F1": [0.06, -0.06], "F2": [0.07, -0.07]}, "list_of_orders": [{"order": "spins opposed in half of the Tc–Tc pairs at 4.66 Å and half at 5.60 Å", "energy_meV_per_magnetic_atom": -0.5}, {"order": "spins opposed in all of the Tc–Tc pairs at 4.66 Å and half at 5.60 Å", "energy_meV_per_magnetic_atom": -0.4}, {"order": "the ground state's order (spins opposed in none of the Tc–Tc pairs at 4.66 Å and all at 5.60 Å)", "energy_meV_per_magnetic_atom": -0.4}, {"order": "spins opposed in none of the Tc–Tc pairs at 4.66 Å and half at 5.60 Å", "energy_meV_per_magnetic_atom": -0.2}, {"order": "parallel spins", "energy_meV_per_magnetic_atom": 0}]}, "structure": {"cell": {"a": 4.657, "c": 9.062}, "sites": [["Li", "4e", 0, 0, 0.3378], ["Tc", "2a", 0, 0, 0], ["F", "4f", 0.2955, 0.2955, 0], ["F", "8j", 0.3041, 0.3041, 0.3397]], "relaxed_in": "r²SCAN", "starting_structure": "a calculated one from the Open Quantum Materials Database"}, "ground_state": {"method": "r²SCAN", "program": "dft", "energy_above_hull_meV_per_atom": 0}, "notes_on_the_results": {"notes": ["By their coarse meshes of k-points, the list's energies can be several meV off.", "The lowest orders that were compared lie within 1 meV per magnetic atom of each other, so in this method the crystal would order only below about 10 K, if at all, unless other pairs of spins couple more strongly.", "The magnetic order is undecided, since the lowest states are too close to rank with confidence. One of them has a net moment of 3.0 μB per formula unit, and the values are for another. Spins are parallel out to 4.66 Å, and opposed in all of the Tc–Tc pairs at 5.60 Å and in none at 6.59 Å. The spins form alternating (001) layers, 4.5 Å apart.", "This is the lowest state found from six collinear starts. The list's distances and energies, per Tc, are from rougher runs with fewer k-points, on the structure relaxed from parallel spins. With the full k-points, and relaxed only where that promised a gain, this state lies 0.4 meV per Tc below parallel spins. Relaxing this order promised next to no gain, so its structure is the one to which the parallel start relaxed. The order that is lowest in the list has no final run to set against this one, so the pattern of the opposed spins is in doubt. The gap depends on the order: in r²SCAN and on the same k-points, another state, with a net moment of 3.0 μB per formula unit, has a gap that is 0.07 eV narrower. In the rougher runs, an opposed order at −0.4 meV per Tc has a gap in r²SCAN that is 0.16 eV wider than parallel spins'. The list leaves out the state without moments, which lies at +2150.", "Without a U, the gap in r²SCAN of a compound with moments on an open d shell can be several times too narrow."]}}